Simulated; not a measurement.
{"material": "amorphous SiO₂/largely crystalline HfO₂ with an oxide layer of 75% Ge and 25% Ba", "family": "dipole layers between amorphous silica and largely crystalline hafnia", "design": {"dopant": "Ba", "codopant": "Ge", "share": 75}, "added_cations_1e14_per_cm2": {"Ba": 1.81, "Ge": 5.44}, "method": "Learned potentials made this structure. NEP89 quenched the two films, and PET-MAD relaxed them, and then, with every mass set to 25 u, melted the middle of the stack at 5000 K, held it at 3200 K for 4.5 ps, cooled it to 1400 K in 9 ps and then to 100 K, and relaxed it. r²SCAN at 500 eV (PAW, Γ point, dipole correction) then relaxed it for up to 12 steps, towards 0.12 eV/Å. Atoms tagged 0 stayed where the potentials put them, and those tagged 2 moved as one body. The undoped stacks' and crystalline oxides' values were calculated beforehand in the DFT code, with the same PAW files. A threshold shift is the vacuum step of a blank, which is the same stack with a layer of HfO₂, less this stack's.", "check_against_measurements": "This method missed its check: for six elements, differences between mean shifts were 0.32 V off, where 0.25 was allowed and predicting no change gives 0.44. That supports a large change's direction, and not its size. The other quantities are unchecked. No measured shift was compared for Ba. No measured shift was compared for Ge.", "limits": "There is no silicon channel, gate metal or fixed charge, and the layer was put at the interface by hand. The potentials have no explicit long-range electrostatics. PET-MAD's energies favour large dipoles more than r²SCAN's do, so it probably exaggerates differences between layers. The slab's free faces can set its gap. The melt's height is fixed by an assumed volume for each oxide, which the added thickness mostly repeats.", "note": "This is one small glass. Its step scatters from glass to glass by 0.6 to 1.2 V, depending on the layer, so only the mean of many is a prediction. A state's shares are as the DFT code divides it among the atoms, and another division would give other shares.", "zero_of_the_shifts": "The blank only adds HfO₂ to HfO₂, which should shift nothing, yet its vacuum step lies 0.26 ± 0.05 V from that of the stack with no layer, for an unknown cause. So the zero of these shifts is unsure by about that much, and those from the blank were mostly more negative than the measured ones.", "threshold_shift_of_all_cells_V": {"mean": -0.513, "standard_error": 0.077, "cells": 126, "mean_from_the_stack_with_no_layer": -0.243}, "r2SCAN": {"vacuum_step_hafnia_less_silica_eV": -3.103, "slab_gap_eV": 1.207, "highest_filled_state_shares": {"Si": 0.06, "O": 0.94, "Hf": 0.0, "Ba": 0.0, "Ge": 0.0}, "lowest_empty_state_shares": {"Si": 0.01, "O": 0.6, "Hf": 0.15, "Ba": 0.01, "Ge": 0.23}, "threshold_shift_V": 1.324, "largest_force_left_eV_per_angstrom": 0.073, "dopants": {"Ba": {"effective_coordination_number": 6.03, "oxygen_bond_angstrom": 2.774, "share_of_its_oxygens_on_Si": 0.62, "share_of_its_oxygens_on_Hf": 0.25}, "Ge": {"effective_coordination_number": 3.87, "oxygen_bond_angstrom": 1.75, "share_of_its_oxygens_on_Si": 0.21, "share_of_its_oxygens_on_Hf": 0.53}}, "Si_O_Si_bridges": 45, "oxygens_on_one_Si": 6, "O_O_bonds": 0}, "structure_from_the_learned_potentials": {"cell_angstrom": [10.5, 10.5, 29.0], "elements": "Si O O Si O O O O O O O O O O Si O O O O Si O Si O Si O O O Si O O Si O Si Si O O O O O Si O O Si Si Si Si Si O O O O O O Si Si O O O Si Si Si Si O O O O O O Si Si O O O O O Hf O O Hf Hf O O O Hf Hf O Hf O Hf O O Hf O O O O O O O O O O Hf Hf O Hf O Hf Hf Hf O O Hf O O O O O O O O Hf O O O O O O Hf O O Hf O Hf Hf O Hf O Hf Hf Hf O O O Ba O O Ge O O Ge O O O O O O Ge O Ge O Ba Ge O Ge O", "tags": "0110000011001011011111110101001001100110111010111110011011000011000001101222211212122212221112222212212111211111211122111211212112221111222121221111111111111111111111", "positions_angstrom": [[5.218, 5.362, 7.829], [1.594, 6.211, 11.42], [7.91, 3.798, 8.967], [4.324, 3.213, 5.94], [1.137, 1.319, 5.756], [6.629, 0.207, 5.958], [0.399, 10.289, 7.91], [4.559, 6.758, 7.27], [2.447, 4.427, 9.643], [2.38, 8.668, 11.764], [2.836, 3.386, 5.298], [2.194, 7.564, 6.486], [1.034, 8.2, 9.596], [7.838, 1.337, 8.076], [1.386, 3.305, 9.105], [9.019, 6.016, 9.924], [4.456, 1.588, 6.069], [9.233, 9.371, 9.76], [5.946, 9.388, 12.56], [8.776, 1.489, 11.963], [5.417, 5.412, 9.454], [4.511, 9.762, 9.282], [3.793, 10.479, 10.584], [6.822, 3.552, 13.247], [0.028, 6.51, 5.338], [8.934, 10.384, 12.206], [10.154, 7.907, 7.491], [1.241, 7.775, 11.113], [5.563, 3.87, 5.064], [4.366, 4.037, 7.363], [1.226, 2.168, 11.69], [4.326, 9.26, 6.118], [7.028, 4.199, 5.766], [9.149, 4.821, 8.899], [10.333, 8.122, 11.892], [3.38, 8.829, 8.482], [7.637, 2.713, 5.974], [5.708, 8.871, 9.966], [3.581, 9.951, 13.469], [1.472, 2.885, 6.035], [3.994, 4.921, 11.682], [5.61, 6.846, 11.64], [6.228, 8.3, 11.386], [0.607, 7.782, 6.168], [2.48, 4.832, 11.197], [0.201, 0.11, 6.289], [9.08, 9.038, 11.331], [6.557, 4.421, 11.87], [10.222, 2.182, 12.293], [7.755, 4.55, 14.152], [7.824, 8.064, 11.508], [1.792, 2.91, 7.626], [9.182, 0.542, 5.977], [5.439, 5.337, 11.069], [7.378, 2.296, 9.322], [9.522, 5.233, 7.387], [5.893, 2.299, 9.832], [1.451, 2.008, 10.1], [10.381, 8.952, 8.723], [7.81, 1.194, 6.474], [5.103, 0.162, 6.51], [3.623, 8.076, 7.057], [10.435, 3.902, 9.387], [8.446, 1.743, 10.453], [5.194, 0.178, 8.118], [0.514, 9.245, 5.454], [6.644, 5.122, 7.061], [0.252, 3.848, 5.562], [9.777, 5.136, 5.8], [2.995, 10.148, 11.952], [1.729, 3.682, 12.083], [8.309, 4.967, 5.078], [0.093, 8.582, 16.474], [5.434, 8.51, 22.111], [5.436, 5.792, 21.927], [1.938, 7.046, 23.508], [1.937, 5.792, 21.927], [8.954, 6.967, 14.724], [0.2, 8.826, 18.453], [5.432, 1.79, 23.5], [4.754, 2.496, 16.708], [3.682, 0.498, 23.865], [0.197, 5.049, 20.349], [7.183, 9.628, 22.397], [0.185, 4.383, 22.414], [1.932, 3.266, 22.118], [3.594, 3.514, 18.33], [7.181, 2.938, 23.934], [8.931, 1.791, 23.503], [8.934, 3.269, 22.122], [8.977, 10.368, 18.111], [5.072, 6.563, 16.4], [7.197, 1.876, 19.658], [7.183, 8.192, 23.93], [1.928, 0.542, 21.913], [8.938, 5.797, 21.933], [8.931, 0.544, 21.914], [1.936, 8.513, 22.11], [7.195, 9.849, 20.209], [0.182, 2.937, 23.936], [5.432, 0.54, 21.913], [10.192, 1.796, 16.513], [3.684, 4.38, 22.407], [1.947, 0.951, 19.572], [1.593, 7.55, 18.977], [7.351, 8.507, 18.662], [3.686, 8.194, 23.929], [2.012, 5.802, 19.858], [5.479, 5.959, 19.799], [8.761, 5.614, 19.8], [1.986, 10.0, 18.184], [7.191, 7.03, 20.01], [5.435, 7.044, 23.509], [9.095, 4.19, 18.486], [3.627, 4.494, 20.225], [3.889, 1.962, 19.62], [7.181, 0.496, 23.87], [3.688, 5.749, 23.882], [3.767, 9.943, 20.188], [4.2, 5.05, 15.448], [7.614, 8.616, 16.662], [3.685, 9.629, 22.393], [7.065, 4.605, 20.327], [5.368, 7.778, 14.796], [7.185, 5.749, 23.887], [7.386, 1.617, 16.426], [8.935, 8.515, 22.119], [0.144, 9.989, 20.191], [8.948, 1.001, 19.894], [5.435, 3.265, 22.115], [0.192, 5.75, 23.89], [1.931, 1.79, 23.501], [9.226, 7.498, 18.794], [5.543, 0.818, 19.887], [3.507, 8.474, 18.654], [3.736, 7.041, 20.063], [0.186, 9.631, 22.395], [0.18, 0.496, 23.87], [8.937, 7.048, 23.515], [0.158, 3.494, 17.598], [7.184, 4.383, 22.412], [5.519, 7.685, 18.336], [3.682, 2.938, 23.93], [0.189, 8.194, 23.929], [1.863, 0.42, 15.473], [7.72, 2.232, 12.946], [9.082, 10.149, 15.064], [4.174, 3.377, 15.063], [0.099, 2.037, 19.501], [3.49, 7.742, 16.844], [8.864, 0.702, 16.467], [1.876, 4.675, 18.154], [1.935, 0.842, 12.31], [9.897, 4.632, 16.042], [2.043, 2.197, 17.915], [5.486, 3.028, 13.959], [5.238, 0.152, 15.203], [8.413, 5.42, 15.589], [4.873, 5.103, 18.054], [9.032, 8.444, 15.672], [7.08, 5.857, 16.578], [9.43, 5.472, 12.193], [5.107, 9.301, 14.083], [2.704, 2.611, 14.822], [5.763, 1.012, 16.59], [5.541, 10.488, 18.001]]}, "structure_after_r2SCAN": {"cell_angstrom": [10.5, 10.5, 29.0], "elements": "Si O O Si O O O O O O O O O O Si O O O O Si O Si O Si O O O Si O O Si O Si Si O O O O O Si O O Si Si Si Si Si O O O O O O Si Si O O O Si Si Si Si O O O O O O Si Si O O O O O Hf O O Hf Hf O O O Hf Hf O Hf O Hf O O Hf O O O O O O O O O O Hf Hf O Hf O Hf Hf Hf O O Hf O O O O O O O O Hf O O O O O O Hf O O Hf O Hf Hf O Hf O Hf Hf Hf O O O Ba O O Ge O O Ge O O O O O O Ge O Ge O Ba Ge O Ge O", "tags": "0110000011001011011111110101001001100110111010111110011011000011000001101222211212122212221112222212212111211111211122111211212112221111222121221111111111111111111111", "positions_angstrom": [[5.218, 5.362, 7.829], [1.606, 6.226, 11.399], [7.906, 3.782, 8.968], [4.324, 3.213, 5.94], [1.137, 1.319, 5.756], [6.629, 0.207, 5.958], [0.399, 10.289, 7.91], [4.559, 6.758, 7.27], [2.465, 4.414, 9.644], [2.353, 8.694, 11.785], [2.836, 3.386, 5.298], [2.194, 7.564, 6.486], [1.039, 8.218, 9.6], [7.838, 1.337, 8.076], [1.375, 3.32, 9.101], [8.969, 6.031, 9.9], [4.456, 1.588, 6.069], [9.22, 9.346, 9.753], [5.952, 9.433, 12.492], [8.817, 1.49, 11.93], [5.397, 5.42, 9.452], [4.518, 9.762, 9.264], [3.791, 10.472, 10.565], [6.807, 3.536, 13.166], [0.028, 6.51, 5.338], [8.932, 10.379, 12.184], [10.154, 7.907, 7.491], [1.235, 7.787, 11.113], [5.563, 3.87, 5.064], [4.366, 4.037, 7.363], [1.22, 2.191, 11.694], [4.326, 9.26, 6.118], [7.028, 4.199, 5.766], [9.124, 4.821, 8.887], [10.322, 8.112, 11.891], [3.38, 8.829, 8.482], [7.637, 2.713, 5.974], [5.71, 8.854, 9.93], [3.577, 9.979, 13.447], [1.472, 2.885, 6.035], [3.99, 4.928, 11.698], [5.57, 6.871, 11.642], [6.225, 8.302, 11.35], [0.607, 7.782, 6.168], [2.482, 4.842, 11.187], [0.201, 0.11, 6.289], [9.066, 9.023, 11.32], [6.561, 4.468, 11.845], [10.254, 2.152, 12.389], [7.717, 4.529, 14.113], [7.813, 8.05, 11.512], [1.792, 2.91, 7.626], [9.182, 0.542, 5.977], [5.425, 5.358, 11.06], [7.43, 2.258, 9.374], [9.522, 5.233, 7.387], [6.04, 2.16, 10.048], [1.412, 2.025, 10.106], [10.381, 8.952, 8.723], [7.81, 1.194, 6.474], [5.103, 0.162, 6.51], [3.623, 8.076, 7.057], [10.449, 3.968, 9.409], [8.67, 1.793, 10.401], [5.194, 0.178, 8.118], [0.514, 9.245, 5.454], [6.644, 5.122, 7.061], [0.252, 3.848, 5.562], [9.777, 5.136, 5.8], [2.994, 10.167, 11.922], [1.717, 3.707, 12.083], [8.309, 4.967, 5.078], [-0.027, 8.68, 16.371], [5.321, 8.645, 22.002], [5.322, 5.926, 21.817], [1.824, 7.181, 23.399], [1.824, 5.927, 21.817], [8.869, 7.006, 14.646], [0.092, 8.918, 18.34], [5.319, 1.925, 23.39], [4.694, 2.598, 16.627], [3.569, 0.632, 23.755], [0.091, 5.159, 20.253], [7.07, 9.763, 22.288], [0.072, 4.518, 22.305], [1.818, 3.4, 22.008], [3.501, 3.605, 18.217], [7.068, 3.072, 23.825], [8.818, 1.925, 23.393], [8.821, 3.404, 22.012], [8.861, 10.443, 18.012], [5.022, 6.64, 16.298], [7.101, 1.985, 19.579], [7.07, 8.327, 23.821], [1.814, 0.677, 21.804], [8.825, 5.931, 21.823], [8.818, 0.678, 21.804], [1.823, 8.647, 22.001], [7.084, 9.957, 20.117], [0.069, 3.072, 23.826], [5.319, 0.674, 21.803], [10.131, 1.838, 16.431], [3.571, 4.515, 22.297], [1.871, 1.031, 19.454], [1.481, 7.639, 18.867], [7.252, 8.605, 18.57], [3.573, 8.329, 23.82], [1.904, 5.898, 19.739], [5.376, 6.072, 19.689], [8.665, 5.705, 19.672], [1.884, 10.082, 18.061], [7.092, 7.131, 19.909], [5.322, 7.179, 23.4], [9.025, 4.256, 18.393], [3.515, 4.596, 20.123], [3.807, 2.07, 19.517], [7.068, 0.631, 23.76], [3.574, 5.884, 23.772], [3.643, 10.054, 20.078], [4.218, 5.137, 15.292], [7.524, 8.641, 16.587], [3.572, 9.764, 22.284], [6.959, 4.717, 20.22], [5.372, 7.883, 14.764], [7.072, 5.884, 23.778], [7.337, 1.747, 16.392], [8.822, 8.65, 22.01], [0.032, 10.083, 20.09], [8.854, 1.104, 19.777], [5.322, 3.399, 22.006], [0.079, 5.884, 23.78], [1.818, 1.925, 23.392], [9.14, 7.584, 18.718], [5.457, 0.928, 19.775], [3.392, 8.554, 18.529], [3.624, 7.138, 19.952], [0.073, 9.765, 22.286], [0.066, 0.63, 23.761], [8.824, 7.182, 23.406], [0.083, 3.569, 17.479], [7.071, 4.518, 22.302], [5.42, 7.79, 18.25], [3.569, 3.073, 23.821], [0.076, 8.328, 23.819], [1.764, 0.497, 15.278], [7.727, 2.234, 12.88], [8.916, 10.208, 14.966], [4.149, 3.458, 14.934], [0.013, 2.12, 19.405], [3.397, 7.77, 16.751], [8.778, 0.776, 16.359], [1.782, 4.762, 18.047], [1.962, 0.876, 12.31], [9.835, 4.699, 15.954], [1.959, 2.276, 17.821], [5.469, 3.008, 13.893], [5.274, 0.251, 15.103], [8.33, 5.457, 15.502], [4.768, 5.196, 17.959], [8.918, 8.497, 15.562], [7.021, 5.897, 16.528], [9.448, 5.424, 12.12], [5.131, 9.386, 14.008], [2.65, 2.725, 14.779], [5.714, 1.132, 16.496], [5.469, 10.592, 17.9]]}, "run_times": ["melt and quench of 2 cells with the learned potential PET-MAD, 64 runs (166 atoms): 2,185 to 6,612 s each on 4 vCPUs (AMD EPYC, Intel Xeon).", "r²SCAN relaxation, 128 runs (166 atoms): 106 to 1,053 s each on 16 vCPUs (AMD EPYC, Intel Xeon).", "HSE06 single point, 4 runs (166 atoms): 388 to 528 s each on 16 vCPUs (AMD EPYC)."]}